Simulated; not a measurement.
{"formula": "FeSbO2Br", "space_group": "P2_1", "property": "band gap", "method": {"name": "HSE06, without phonons or spin–orbit coupling, but for the values that name the coupling", "program": "dft", "known_error": "In our tests on 44 magnetic insulators of 3d metals, HSE06 missed the measured gap, mostly an edge of absorption, by 0.7 eV on average, and was usually too wide."}, "notes": ["Whether the gap is direct is judged in the zone of the magnetic cell, which is twice as large as the crystal's primitive cell and folds its bands.", "Excitations within a partly filled d shell can absorb light far below this gap.", "That is with the moments along c, and is only an estimate, since a magnet's band edges may be other states in the two methods.", "The remaining notes are on the crystal's structure and ground state.", "r²SCAN+U+rVV10 can choose the wrong magnetic order, or give one to a crystal that really has none.", "With a U, an order of the d orbitals can distort a crystal far more than it really does."], "structure": {"cell": {"a": 6.112, "b": 3.835, "c": 7.529, "beta": 103.96}, "sites": [["Fe", "2a", 0.1582, 0, 0.4225], ["Sb", "2a", 0.1745, 0.9942, 0.8998], ["O", "2a", 0.0202, 0.4911, 0.3604], ["O", "2a", 0.0196, 0.4938, 0.8974], ["Br", "2a", 0.4622, 0.4882, 0.6834]], "relaxed_in": "r²SCAN+U+rVV10 (U = 2.5 eV on Fe)", "starting_structure": "a calculated one from the Alexandria database"}, "values": {"band_gap_eV": 3.15, "gap_type": "indirect", "least_direct_gap_eV": 3.32, "band_gap_with_spin_orbit_eV": 3.14, "sizes_of_the_largest_moments_within_atomic_spheres_μB": {"Fe": 3.44}}, "ground_state": {"method": "r²SCAN+U+rVV10", "program": "dft", "energy_above_hull_meV_per_atom": 50, "band_gap_eV": 2.51, "band_gap_with_spin_orbit_eV": 2.5, "magnetic_order": "antiferromagnetic"}, "notes_on_the_results": {"notes": ["The gap with spin–orbit coupling is HSE06's, less the 0.01 eV that the coupling takes from the gap in r²SCAN+U+rVV10 on this structure.", "The remaining notes are on the crystal's structure and ground state.", "The crystal's structure is within 0.1 Å of space group P2_1/m.", "The crystal's relaxation began in space group P2_1/m with 10 atoms in the primitive cell, and didn't keep that symmetry."]}, "run_times": {"this_property": ["HSE06 single point with band energies (20 atoms, 24 k-points, bands at 6 k-points, spin-polarised): 1.7 min on 16 vCPUs (Intel Xeon)."]}}